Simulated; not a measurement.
{"material": "amorphous Sb₁₁Ge₁₀Se₆₇Te₁₂", "nominal_atomic_percent": {"Ge": 10.0, "Sb": 11.0, "Se": 67.0, "Te": 12.0}, "how_its_cells_were_made": "A learned potential (a NEP) cooled 6 melts of about 100 atoms (starting temperature 1200 K) at 0.7 K/ps, under 0.3 GPa, and another, PET-MAD, annealed them. VASP, in r²SCAN+rVV10 without spin, then relaxed each glass's atoms and volume at 0 K. The melts were cooled under a load, which was chosen to bring six trial glasses near their measured densities. So fast a quench leaves more disorder than a real glass has, and the composition may really crystallise or unmix.", "cell": "Number 1 of 6. One cell's values scatter about the glass's.", "atoms_in_the_cell": {"Ge": 10, "Sb": 10, "Se": 65, "Te": 12}, "structure": {"method": "A learned potential's quench, last relaxed in r²SCAN+rVV10 by our DFT code.", "cubic_cell_side_angstrom": 14.475, "positions_angstrom": {"Ge": [[3.82, 1.42, 11.84], [7.39, 1.07, 2.53], [13.13, 5.53, 0.45], [0.04, 2.29, 0.64], [2.05, 9.51, 2.32], [5.23, 8.58, 1.68], [8.05, 4.52, 1.1], [0.06, 12.21, 9.9], [5.43, 5.91, 13.38], [6.15, 13.97, 10.19]], "Sb": [[7.35, 9.1, 5.54], [0.7, 14.09, 13.35], [10.27, 1.44, 9.77], [13.31, 8.81, 1.71], [5.27, 2.65, 4.44], [12.72, 5.09, 8.57], [6.68, 3.15, 9.73], [6.17, 10.82, 8.53], [0.05, 1.39, 9.91], [7.53, 5.26, 6.75]], "Se": [[13.2, 6.33, 2.66], [3.93, 1.3, 6.23], [11.27, 12.35, 1.35], [0.18, 5.56, 10.59], [14.18, 10.62, 8.14], [3.64, 8.08, 3.37], [6.58, 5.4, 2.78], [0.37, 12.59, 0.99], [1.1, 8.54, 0.39], [10.1, 9.17, 0.45], [10.14, 5.15, 2.0], [8.24, 2.18, 0.61], [0.73, 2.92, 7.77], [5.03, 0.94, 2.51], [3.89, 13.47, 5.79], [5.51, 10.92, 1.86], [2.09, 1.08, 0.55], [5.07, 10.48, 6.24], [8.46, 2.16, 8.07], [5.45, 2.49, 13.22], [11.29, 6.61, 11.85], [7.79, 5.63, 13.46], [9.76, 8.33, 11.92], [5.86, 7.11, 6.26], [7.97, 10.0, 14.37], [0.18, 9.87, 3.71], [5.37, 4.02, 7.58], [11.47, 3.67, 10.37], [2.98, 8.67, 9.36], [13.0, 11.51, 14.47], [11.64, 7.5, 8.73], [0.62, 4.44, 14.29], [4.84, 5.82, 11.05], [7.31, 7.62, 2.34], [6.94, 13.28, 8.1], [11.33, 4.02, 0.28], [7.84, 12.51, 4.39], [13.7, 2.4, 2.86], [1.96, 12.93, 4.57], [8.93, 11.62, 10.95], [7.53, 0.63, 11.66], [12.56, 13.21, 10.62], [11.94, 0.55, 7.92], [4.58, 8.06, 13.92], [1.2, 11.13, 11.72], [8.19, 5.82, 9.33], [1.6, 6.71, 7.14], [4.63, 12.33, 11.04], [1.58, 13.92, 9.13], [13.07, 7.33, 13.28], [4.58, 1.26, 9.56], [7.86, 2.03, 4.62], [1.78, 2.57, 11.64], [9.57, 13.2, 5.81], [3.97, 13.7, 12.84], [12.83, 13.3, 4.13], [8.36, 13.38, 2.26], [4.16, 4.16, 14.33], [3.2, 11.48, 1.54], [6.45, 7.22, 10.05], [13.03, 1.09, 13.71], [0.58, 5.8, 5.27], [11.42, 11.83, 5.36], [8.38, 9.63, 7.89], [10.49, 10.39, 2.47]], "Te": [[11.18, 10.5, 11.16], [2.1, 10.28, 7.38], [9.79, 7.29, 4.95], [11.98, 8.16, 6.32], [1.47, 2.21, 4.07], [8.2, 12.33, 13.3], [2.39, 4.76, 3.76], [14.47, 13.93, 5.99], [1.06, 8.68, 10.97], [11.8, 1.94, 5.69], [11.43, 4.6, 5.88], [1.96, 4.78, 9.01]]}}, "density": {"method": "The volume that VASP's r²SCAN+rVV10 gave after the learned potential's quench.", "known_error": "It was about 4% under the measured density in 32 chalcogenide glasses and films.", "g_per_cm3": 4.71}, "thermal_conductivity": {"method": "Calculated by the harmonic theory of Allen and Feldman, in r²SCAN+rVV10 without spin, by our plane-wave PAW DFT code. That relaxed the cell's atoms again at its volume, to 0.003 eV/Å, and found its force constants by perturbation theory, at 300 eV and Γ. They were interpolated to 4×4×4 wavevectors. The long-ranged forces of the Born charges are left out in this cell, where the filled and empty levels at that k-point, which may be a defect's, lie within 0.5 eV, and the levels there are smeared by 0.05 eV. A mode's diffusivity sums its couplings to the others by the heat flux, and we gave that sum's delta function a Gaussian's standard deviation of 0.35 meV, which is four spacings of the lower half of the modes. The modes have Bose–Einstein statistics, and the structure is frozen at every temperature. Anharmonicity, the long free paths of sound waves, any electrons' heat and a film's interfaces are left out.", "known_error": "It usually reads low, and it failed its check on changes. For about 35 chalcogenide glasses and films at room temperature, it gave a median of about 0.75 of the measured value, and 0.6 to 1.15 for eight in ten. Most bulk selenides read about 0.7, as did Ge₂Sb₂Te₅, the best-measured film, while one laboratory's films and two Te-rich glasses mostly read high. It followed the changes among bulk Ge–Ga–Se glasses, but among like tellurides it did worse than assuming none. Other temperatures are unchecked, and many such glasses soften or crystallise below 600 K.", "cautions": ["Some of these results are doubtful; see the notes after them."], "at_300_k_w_per_m_k": 0.132, "along_x_y_and_z_at_300_k_w_per_m_k": [0.14, 0.155, 0.102], "by_temperature_w_per_m_k": {"100 K": 0.124, "150 K": 0.129, "200 K": 0.131, "250 K": 0.132, "300 K": 0.132, "400 K": 0.133, "500 K": 0.133, "600 K": 0.133}, "notes_on_the_results": {"cautions": ["In this cell, some interpolated modes away from Γ are imaginary, and are left out."]}}, "run_times": ["r²SCAN+rVV10 relaxation, perturbation theory and Allen–Feldman sums in our DFT code (97 atoms): 993 s on 16 vCPUs (AMD EPYC)."]}